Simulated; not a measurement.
{"formula": "CoMn3O8", "space_group": "R-3m", "property": "phonon spectrum", "method": {"name": "harmonic phonons by finite displacements in r²SCAN+U+rVV10", "program": "The DFT code for the forces and phonopy 4.13 for the interpolation, with our own scripts for the force constants and sums", "known_error": "In our tests of r²SCAN on magnetic insulators, mostly with a U, the highest optical frequency at Γ, without any longitudinal shift, was typically 1% from the measured one and at worst 35% (17 crystals), and the entropy, which lacks the spins' part, up to 22% too low (4)."}, "notes": ["The force constants are from frozen waves at 4 distinct wavevectors, on a superlattice that is at least 10 Å across.", "The LO–TO splitting is from Born charges and ε∞ found by perturbation theory with PBEsol+U, on the crystal as relaxed in PBEsol+U, with a U of 3.32 eV on Co and 3.9 eV on Mn, so the longitudinal modes and the highest frequency are less sure than the rest.", "The optical frequencies at Γ are without the shift of the longitudinal modes.", "The sums over the modes are given whether or not the crystal survives to each temperature, and leave out anharmonicity, thermal expansion and the spins' part.", "An instability between the calculated wavevectors could be missed, as could a weak one to a uniform strain.", "The Debye temperature is that of a Debye spectrum with the same mean frequency, and can lie far from the usual one, which rests on the sound waves.", "The dispersion's lines are in the reciprocal axes of the conventional cell, and run from Γ up to the wave that doubles the primitive cell. A point with * is interpolated, which is least sure for the lowest branches, and can make a real mode imaginary. At ζ = 0 the longitudinal modes have their shift for that direction.", "Wavevectors q are in the reciprocal axes of the conventional cell.", "The remaining notes are on the crystal's structure and ground state.", "In our tests on oxides, the gap in r²SCAN with a U missed measured ones by 0.5 eV on average, and was about as often too wide as too narrow.", "r²SCAN+U+rVV10 can choose the wrong magnetic order, or give one to a crystal that really has none."], "caution": "Some of these results are doubtful; see the notes after them.", "structure": {"cell": {"a": 5.702, "c": 13.215}, "sites": [["Co", "3a", 0, 0, 0], ["Mn", "9e", 0.5, 0, 0], ["O", "6c", 0, 0, 0.2617], ["O", "18h", 0.1654, 0.8346, 0.0713]], "relaxed_in": "r²SCAN+U+rVV10 (U = 2.3 eV on Co and 1.7 eV on Mn)", "starting_structure": "a calculated one from the Alexandria database"}, "values": {"has_imaginary_modes": false, "highest_frequency_cm-1": 695, "optical_frequencies_at_gamma_cm-1": [201, 201, 201, 263, 290, 290, 406, 406, 427, 434, 434, 461, 473, 473, 487, 487, 489, 504, 504, 508, 531, 531, 545, 545, 547, 580, 605, 613, 625, 625, 631, 631, 637], "highest_longitudinal_frequency_at_gamma_cm-1": 695, "frequencies_at_zone_boundary_cm-1": {"q = (0, 0, 3/2)": [40, 40, 79, 211, 211, 214, 262, 290, 290, 409, 409, 431, 447, 447, 480, 482, 482, 483, 483, 494, 501, 503, 503, 529, 529, 545, 545, 551, 571, 604, 615, 615, 618, 625, 625, 647], "q = (1/2, 0, 1/2)": [106, 107, 174, 184, 185, 186, 276, 277, 316, 331, 379, 392, 439, 464, 472, 479, 491, 492, 494, 518, 523, 524, 530, 541, 545, 556, 576, 577, 581, 586, 596, 602, 617, 634, 682, 690], "q = (0, 1/2, 1)": [108, 111, 178, 189, 193, 196, 275, 276, 314, 330, 383, 398, 430, 464, 467, 484, 494, 497, 501, 515, 527, 530, 533, 542, 561, 565, 567, 575, 576, 589, 593, 598, 623, 637, 660, 661]}, "dispersion_cm-1": {"(ζ, 0, 0)": {"ζ = 0": [0, 0, 0, 201, 201, 201, 263, 290, 293, 406, 407, 427, 434, 434, 461, 473, 473, 487, 489, 495, 504, 508, 531, 531, 540, 545, 547, 580, 605, 613, 625, 625, 631, 631, 637, 695], "ζ = 3/4*": [73, 97, 158, 180, 197, 199, 247, 294, 309, 370, 394, 407, 440, 460, 466, 476, 481, 494, 498, 513, 526, 527, 534, 534, 535, 548, 549, 569, 586, 601, 603, 611, 619, 632, 649, 663], "ζ = 3/2": [108, 111, 178, 189, 193, 196, 275, 276, 314, 330, 383, 398, 430, 464, 467, 484, 494, 497, 501, 515, 527, 530, 533, 542, 561, 565, 567, 575, 576, 589, 593, 598, 623, 637, 660, 661]}, "(ζ, ζ, 0)": {"ζ = 0": [0, 0, 0, 201, 201, 201, 263, 290, 293, 406, 407, 427, 434, 434, 461, 473, 473, 487, 489, 495, 504, 508, 531, 531, 540, 545, 547, 580, 605, 613, 625, 625, 631, 631, 637, 695], "ζ = 1/3*": [120, 120, 125, 214, 217, 219, 227, 299, 300, 307, 395, 396, 461, 465, 469, 471, 481, 484, 509, 510, 517, 534, 535, 537, 563, 569, 571, 580, 582, 587, 596, 598, 623, 651, 654, 663], "ζ = 1/2": [108, 111, 178, 189, 193, 196, 275, 276, 314, 330, 383, 398, 430, 464, 467, 484, 494, 497, 501, 515, 527, 530, 533, 542, 561, 565, 567, 575, 576, 589, 593, 598, 623, 637, 660, 661]}, "(0, 0, ζ)": {"ζ = 0": [0, 0, 0, 201, 201, 201, 263, 290, 290, 406, 406, 427, 434, 434, 461, 473, 473, 487, 487, 489, 504, 504, 508, 531, 531, 545, 545, 547, 580, 613, 620, 625, 625, 631, 631, 640], "ζ = 3/4*": [28, 28, 56, 206, 206, 208, 263, 290, 290, 407, 407, 429, 440, 440, 470, 477, 477, 485, 485, 491, 503, 503, 505, 530, 530, 545, 545, 549, 575, 607, 618, 618, 622, 630, 630, 643], "ζ = 3/2": [40, 40, 79, 211, 211, 214, 262, 290, 290, 409, 409, 431, 447, 447, 480, 482, 482, 483, 483, 494, 501, 503, 503, 529, 529, 545, 545, 551, 571, 604, 615, 615, 618, 625, 625, 647]}}, "density_of_states": {"bin_width_cm-1": 40, "percent_of_modes": [0, 2, 3, 3, 5, 5, 3, 4, 3, 4, 5, 9, 13, 15, 12, 9, 6, 1]}, "mean_frequency_cm-1": 447, "mean_frequency_by_element_cm-1": {"Co": 340, "Mn": 336, "O": 501}, "debye_temperature_of_the_mean_frequency_K": 857, "widest_gap_cm-1": 0, "zero_point_energy_meV_per_atom": 83.0, "vibrational_free_energy_meV_per_atom": {"50 K": 83, "100 K": 82, "200 K": 77, "298 K": 67, "600 K": 2, "1000 K": -138}, "vibrational_entropy_J_per_K_mol_atoms": {"50 K": 0.6, "100 K": 2.3, "200 K": 7.5, "298 K": 13.2, "600 K": 27.3, "1000 K": 39.2}, "isochoric_heat_capacity_J_per_K_mol_atoms": {"50 K": 1.3, "100 K": 4.1, "200 K": 11.7, "298 K": 16.9, "600 K": 22.5, "1000 K": 24.0}, "isochoric_specific_heat_at_298_K_J_per_g_K": 0.577, "mean_on_site_force_constant_N_per_m": {"Co": 506, "Mn": 459, "O": 253}, "rms_displacement_along_one_axis_at_298_K_Å": {"Co": 0.07, "Mn": 0.072, "O": 0.08}, "rms_displacement_along_one_axis_at_0_K_Å": {"Co": 0.035, "Mn": 0.036, "O": 0.051}, "rms_displacement_by_axis_at_298_K_Å": {"Co": {"c": 0.093, "perpendicular to c": 0.056}, "Mn": {"c": 0.095, "perpendicular to c": 0.057}, "O": {"c": 0.094, "perpendicular to c": 0.071}}}, "ground_state": {"method": "r²SCAN+U+rVV10", "program": "dft", "energy_above_hull_meV_per_atom": 110, "magnetic_order": "ferromagnetic", "kind_of_order_is_decided_in_this_method": false}, "notes_on_the_results": {"notes": ["The zone's boundary is listed only where a wave doubles the cell. The softest mode there has 48% of its kinetic energy on Mn, 36% on O and 17% on Co, and moves the atoms mostly perpendicular to c.", "The spectrum has no gap wider than 6 cm⁻¹.", "The displacements are rough, since they rest on long waves that slide layers, chains or molecules past one another.", "The forces are those of its calculated ferromagnetic order at 0 K.", "The remaining notes are on the crystal's structure and ground state.", "Another structure of this formula, one from the Materials Project in space group P6_3mc, lies 9 meV per atom below the crystal.", "The magnetic order is undecided, since the lowest states are too close to rank with confidence.", "The gap depends on the order: in r²SCAN+U+rVV10 and on the same k-points, another state, with opposed spins and no net moment, has a gap that is 0.27 eV wider."]}, "run_times": {"this_property": ["r²SCAN+U+rVV10 single point (12 atoms, 6×6×6 k-mesh, spin-polarised): 22 s on 4 vCPUs (AMD EPYC).", "r²SCAN+U+rVV10 single point, 40 runs (spin-polarised): from 19 s (12 atoms, 6×6×6 k-mesh) to 68 s (24 atoms, 108 k-points) on 16 vCPUs, summing to 30 min.", "PBEsol+U single point, 4 runs (12 atoms, spin-polarised): from 6 s (50 k-points, light settings) to 8 s (80 k-points) on 4 vCPUs, summing to 27 s.", "PBEsol+U search for the lowest filling of the orbitals, 2 runs (12 atoms, spin-polarised, light settings): 3 s (16 k-points) and 22 s (3×3×3 k-mesh) on 4 vCPUs (Intel Xeon).", "PBEsol+U relaxation, 2 runs (12 atoms, spin-polarised): 10 s (4×4×4 k-mesh, 2 steps) and 26 s (80 k-points, 11 steps) on 4 vCPUs (Intel Xeon).", "PBEsol+U relaxation (12 atoms, 320 k-points, spin-polarised, 2 steps): 8 s on 16 vCPUs (AMD EPYC).", "PBEsol+U single point with band energies, 3 runs (12 atoms, 320 k-points, spin-polarised): from 16 s (bands at 15 k-points) to 29 s (bands at 61 k-points) on 4 vCPUs (Intel Xeon), summing to 67 s.", "PBEsol+U DFPT permittivity and Born charges with their ground state (12 atoms, 5×5×5 k-mesh, further k-points of its own for the field's response, spin-polarised): 29 s on 16 vCPUs (AMD EPYC).", "phonopy, phonon spectrum and thermal properties from given force constants (12 atoms): 2 s on 4 vCPUs (AMD EPYC).", "phonopy, phonon density of states from given force constants (12 atoms): 2 s on 4 vCPUs (AMD EPYC).", "phonopy, phonon dispersion from given force constants (12 atoms): 1 s on 4 vCPUs (AMD EPYC).", "Together these used 8.3 vCPU-hours."]}}